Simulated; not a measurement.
{"formula": "Ca2BiS", "space_group": "R-3m", "property": "Bader charges", "method": {"name": "r²SCAN+rVV10, with Bader's analysis of the density", "program": "our DFT code", "known_error": "In our tests on over 100 crystals, our DFT code's and VASP's mean charges of an element differed by 0.01 e in the median, and by about 0.3 e at most, in perchlorates, where our DFT code's match a calculation with all the electrons."}, "notes": ["A Bader charge is not an oxidation state: in a salt it's usually smaller, and in an alloy it also counts how the atoms share the space.", "Our own script averages the atoms' charges, and gives any maximum of the density on a bond between two like atoms of a non-metal or metalloid to those atoms.", "Electrons between the atoms, as in an electride, count as an atom's unless the density has a maximum there.", "The values leave out spin–orbit coupling."], "values": {"mean_charges_e": {"Ca": 1.44, "Bi": -1.33, "S": -1.56}, "mean_basin_volumes_Å3": {"Ca": 14.3, "Bi": 47.3, "S": 33.8}}, "structure": {"cell": {"a": 4.055, "c": 23.121}, "sites": [["Ca", "6c", 0, 0, 0.2365], ["Bi", "3a", 0, 0, 0], ["S", "3b", 0, 0, 0.5]], "relaxed_in": "r²SCAN+rVV10", "starting_structure": "a calculated one from the Alexandria database"}, "ground_state": {"method": "r²SCAN+rVV10", "program": "our DFT code", "energy_above_hull_meV_per_atom": 88, "magnetic_order": "none"}, "run_times": {"this_property": ["Our DFT code, r²SCAN+rVV10 single point with Bader charges (4 atoms, 2,048 k-points): 14 s on 4 vCPUs (AMD EPYC)."]}}